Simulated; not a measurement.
{"formula": "CoSnS", "space_group": "Pmn2_1", "property": "Bader charges", "method": {"name": "r²SCAN, with Bader's analysis of the density", "program": "our DFT code", "known_error": "In our tests on over 100 crystals, our DFT code's and VASP's mean charges of an element differed by 0.01 e in the median, and by about 0.3 e at most, in perchlorates, where our DFT code's match a calculation with all the electrons."}, "notes": ["A Bader charge is not an oxidation state: in a salt it's usually smaller, and in an alloy it also counts how the atoms share the space.", "Our own script averages the atoms' charges, and gives any maximum of the density on a bond between two like atoms of a non-metal or metalloid to those atoms.", "Electrons between the atoms, as in an electride, count as an atom's unless the density has a maximum there.", "The values leave out spin–orbit coupling.", "The remaining notes are on the crystal's structure and ground state.", "r²SCAN puts the magnetic metals Cr, Fe and Co too low in energy beside many of their compounds, so this crystal's energy above the hull may be too high."], "structure": {"cell": {"a": 3.263, "b": 5.163, "c": 5.931}, "sites": [["Co", "2a", 0, 0.1923, 0], ["Sn", "2a", 0, 0.4434, 0.365], ["S", "2a", 0, 0.0474, 0.6378]], "relaxed_in": "r²SCAN", "starting_structure": "a calculated one from the Alexandria database"}, "values": {"mean_charges_e": {"Co": 0.19, "Sn": 0.53, "S": -0.72}, "mean_basin_volumes_Å3": {"Co": 11.6, "Sn": 20.1, "S": 18.3}}, "ground_state": {"method": "r²SCAN", "program": "our DFT code", "energy_above_hull_meV_per_atom": 48, "magnetic_order": "none"}, "notes_on_the_results": {"notes": ["The remaining notes are on the crystal's structure and ground state.", "Another structure of this formula, one built by analogy with a form of CoGeS, in space group P2_1/c, lies 44 meV per atom below the crystal."]}, "run_times": {"this_property": ["Our DFT code, r²SCAN single point with Bader charges (6 atoms, 840 k-points): 31 s on 4 vCPUs (AMD EPYC)."]}}